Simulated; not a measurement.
{"film": "amorphous In–Ga–Zn oxide (In:Ga:Zn = 1:3:6)", "defect": "one added H", "method": "Plane-wave PAW DFT in VASP 6.6.1, with the potentials In_d, Ga_d_GW, Zn, O and H, at 450 eV, in a periodic amorphous cell of about 72 metal atoms, made self-consistent at the one k-point (¼, ¼, ¼). Each run begins with a rough one in PBEsol, which in a charged cell gives a BRMIX warning, as it starts from neutral atoms. Every run is a single point at a structure that r²SCAN relaxed in our DFT code, in a cell that a learned potential had quenched. A defect's structure is a minimum from a search about one site. It needn't be the lowest there, nor its charge the stable one. The cell has one defect for about 100 O, and a uniform background cancels any charge. Its O are matched to the perfect film's by the least movement, which also names any vacant site, and a distance from the defect is from the nearest of that site and its H. The O K edge is the absorption of X-rays by one O's 1s electron, in the dipole approximation, as the mean of three polarisations. The cell is made self-consistent, without spin, with a whole 1s electron or half of one taken from that O and from the cell, in the meta-GGA r²SCAN or LAK. With that density held, the empty levels are found at four special k-points. A line's energy is its level, plus the cost in total energy of the whole hole in the same functional, plus one constant for each method, which puts crystalline ZnO's highest peak at 537.6 eV, the median of seven published spectra, which span 1.1 eV. Lines are Gaussians, 1 eV wide at half height, and there are no vibrations or excitations of a second electron. Everything is for 528 to 548 eV. The edge is where the cross-section first reaches 0.25 Mb, the mean energy is weighted by it, and a peak is a maximum that stands out by 3% of the highest. An initial-state shift is the depth of r²SCAN's 1s level with no hole, less the mean in the perfect cell. For that, the levels of the half of the atoms that lie furthest from the defect are aligned with the perfect cell's. The O is the hydroxyl's, or at a vacancy the one within 4 Å whose level the vacancy changes most, up or down. It's compared with the O at the same site of the perfect film. A film's spectrum would be the mean over all its O. The initial-state shifts aren't corrected for the charged defect's periodic images or background. In, Ga and Zn count as bonded to O within 2.65, 2.35 and 2.5 Å, and to H within 2.45, 2.2 and 2.25, and H to O within 1.3.", "film's_making": "The film is modelled by 8 cubic, periodic and stoichiometric cells of 154 atoms, with no surface and no hydrogen of their own. A learned potential cooled each from a melt, at 10 K/ps from 1,900 to 700 K, at no pressure. r²SCAN relaxed the cells to zero pressure, though a cube keeps a shear stress of about 1 GPa, and aged them: it put a vacancy (neutral, and +2) or a proton at each O, or a hydride beside each metal atom, relaxed, undid that and relaxed again, and kept any form that was over 0.04 eV lower with no O–O or metal–metal bond. A wider search can still find lower ones. A sputtered or ALD film isn't made so, and its structure may differ.", "known_errors": "At three sites in r²SCAN with a whole hole, a 3×3×3 mesh in place of the four k-points changed the cross-section by 1% on average, and moved the edge and peaks by at most 0.1 eV, though a faint peak can come or go. No larger cell was tried, and no second code has repeated a spectrum.", "lab_check": "Six measured peaks of crystalline β-Ga₂O₃, In₂O₃ and Mg(OH)₂ were compared with our nearest ones. On the scale that we had fixed beforehand, from the highest peaks of ZnO and MgO, r²SCAN's with a whole hole were 1.0 eV off on average, or 30% of the peaks' spacing, which misses our bar of 15%. That matched different peaks of MgO, so after seeing the spectra we set the scale here on ZnO alone. On it the miss is 0.5 eV (15%) with a whole hole in either functional, which is no fresh test. Half a hole does as well on the oxides, but gives no separate first peak in the hydroxide. The heights weren't checked, and we found no measured spectrum of a film like these or of a defect.", "series": "O K edges: added H atoms in amorphous In–Ga–Zn oxide (In:Ga:Zn = 1:3:6)", "cell": {"name": "cell 5, site 107", "atoms_with_no_defect": "In7 Ga21 Zn42 O84", "side_Å": 12.36, "film's_density_g/cm³": 5.44}, "charge": "+1", "hydrogen_is": "a hydroxyl", "atoms_within_4_Å_of_the_defect_or_described_below,_by_their_numbers_in_this_cell,_xyz_in_Å": "H 154: 0.00 0.00 0.00; O 107: 0.36 0.85 -0.31; O 126: -0.11 -1.86 1.51; Ga 25: 1.66 0.43 -1.74; Ga 13: -1.02 2.13 -0.74; O 88: 0.64 -0.81 -2.55; Zn 31: 0.90 0.90 2.51; O 146: 2.30 -0.23 1.81; O 145: -2.41 1.27 -1.56; In 4: 2.00 -2.35 1.35; O 147: -0.77 1.85 2.87; Zn 65: 0.53 -2.72 -2.14; O 135: 2.06 -2.71 -0.90; O 120: 3.36 0.06 -1.07; O 91: -1.81 2.99 0.67; Zn 39: -2.49 1.67 2.02; O 75: -0.91 -3.40 -0.97; Ga 23: -0.78 -3.48 0.90; Zn 42: 3.53 0.95 0.77; O 123: -3.53 0.19 1.31; O 152: 0.00 3.44 -1.56; O 134: 2.82 2.68 0.27; O 84: 1.89 1.89 -2.86", "O": "atom 107", "is": "a hydroxyl's O", "neighbours_(and_how_many_O_each_metal_has)": "Ga at 1.93 Å (4 O), Ga at 1.98 Å (4 O); H at 0.975 Å", "from_the_defect_Å": 0.98, "in_the_perfect_film": "Ga at 1.83 Å (4 O), Ga at 1.85 Å (4 O), Zn at 2.36 Å (5 O)", "moved_from_there_Å": 0.3, "initial-state_shift_in_r²SCAN_eV": 1.71, "of_which_the_change_from_the_perfect_film_eV": 1.97, "absorption_in_the_perfect_film": {"cross-section_in_Mb_at_every_0.5_eV_from_528_eV": {"r²SCAN, whole hole": "0.00 0.00 0.00 0.00 0.00 0.02 0.07 0.16 0.29 0.48 0.70 0.86 1.10 1.21 1.10 1.02 0.93 0.86 0.78 0.59 0.48 0.50 0.51 0.47 0.45 0.47 0.50 0.51 0.48 0.39 0.31 0.31 0.34 0.38 0.39 0.36 0.34 0.32 0.29 0.30 0.31", "r²SCAN, half a hole": "0.00 0.00 0.00 0.00 0.01 0.04 0.08 0.15 0.24 0.37 0.49 0.67 0.96 1.15 1.23 1.22 1.20 1.25 1.06 0.75 0.68 0.70 0.65 0.61 0.61 0.62 0.65 0.65 0.58 0.46 0.40 0.40 0.44 0.47 0.44 0.42 0.40 0.34 0.33 0.34 0.34", "LAK, whole hole": "0.00 0.00 0.00 0.00 0.00 0.02 0.07 0.16 0.29 0.48 0.69 0.87 1.13 1.22 1.11 1.01 0.90 0.82 0.73 0.56 0.47 0.49 0.49 0.45 0.43 0.45 0.47 0.48 0.46 0.39 0.31 0.31 0.35 0.38 0.38 0.36 0.33 0.31 0.28 0.29 0.30"}, "peaks_in_eV_(and_Mb)": {"r²SCAN, whole hole": "534.4 (1.22), 541.4 (0.51), 544.8 (0.39)", "r²SCAN, half a hole": "535.2 (1.24), 536.4 (1.25), 541.2 (0.66), 544.5 (0.47)", "LAK, whole hole": "534.4 (1.23), 541.5 (0.48), 544.7 (0.39)"}, "edge_eV": {"r²SCAN, whole hole": 531.87, "r²SCAN, half a hole": 532.04, "LAK, whole hole": 531.86}, "mean_energy_eV": {"r²SCAN, whole hole": 538.23, "r²SCAN, half a hole": 538.59, "LAK, whole hole": 538.18}}, "absorption_with_the_defect": {"cross-section_in_Mb_at_every_0.5_eV_from_528_eV": {"r²SCAN, whole hole": "0.00 0.00 0.00 0.00 0.00 0.00 0.00 0.00 0.00 0.00 0.02 0.07 0.18 0.39 0.74 1.12 1.44 1.92 2.01 1.40 0.90 0.77 0.80 0.73 0.59 0.49 0.44 0.40 0.40 0.41 0.42 0.47 0.51 0.47 0.39 0.34 0.36 0.41 0.43 0.42 0.37", "r²SCAN, half a hole": "0.00 0.00 0.00 0.00 0.00 0.00 0.00 0.00 0.00 0.00 0.02 0.05 0.12 0.23 0.40 0.56 0.79 1.13 1.43 1.63 1.46 1.36 1.35 1.13 0.93 0.85 0.70 0.58 0.52 0.50 0.55 0.62 0.62 0.54 0.44 0.42 0.47 0.52 0.54 0.49 0.44", "LAK, whole hole": "0.00 0.00 0.00 0.00 0.00 0.00 0.00 0.00 0.00 0.00 0.03 0.11 0.22 0.44 0.77 1.16 1.52 1.92 1.86 1.23 0.81 0.72 0.78 0.75 0.60 0.47 0.41 0.38 0.40 0.41 0.41 0.44 0.48 0.47 0.41 0.35 0.34 0.39 0.42 0.42 0.37"}, "peaks_in_eV_(and_Mb)": {"r²SCAN, whole hole": "536.8 (2.08), 544.0 (0.51)", "r²SCAN, half a hole": "537.5 (1.63), 543.8 (0.63), 546.9 (0.54)", "LAK, whole hole": "536.7 (2.00), 539.1 (0.78), 544.1 (0.49)"}, "edge_eV": {"r²SCAN, whole hole": 534.21, "r²SCAN, half a hole": 534.56, "LAK, whole hole": 534.08}, "mean_energy_eV": {"r²SCAN, whole hole": 539.39, "r²SCAN, half a hole": 540.18, "LAK, whole hole": 539.33}}, "change_from_the_perfect_film_eV": {"edge": {"r²SCAN, whole hole": 2.34, "r²SCAN, half a hole": 2.52, "LAK, whole hole": 2.22}, "mean energy": {"r²SCAN, whole hole": 1.16, "r²SCAN, half a hole": 1.59, "LAK, whole hole": 1.15}}, "run_times": ["r²SCAN ground state, with core levels and field gradients, in VASP, 2 runs (154 to 155 atoms): 379 to 549 s each on 16 vCPUs (AMD EPYC, Intel Xeon).", "r²SCAN single point with a core hole, and its absorption at that density, in VASP, 2 runs (154 to 155 atoms): 1,209 to 1,594 s each on 16 vCPUs (AMD EPYC).", "r²SCAN single point with half a core hole, and its absorption at that density, in VASP, 2 runs (154 to 155 atoms): 1,506 to 1,534 s each on 16 vCPUs (AMD EPYC).", "LAK single point with a core hole, and its absorption at that density, in VASP, 2 runs (154 to 155 atoms): 1,487 to 1,529 s each on 16 vCPUs (Intel Xeon).", "LAK ground state, with core levels and field gradients, in VASP, 2 runs (154 to 155 atoms): 423 to 715 s each on 16 vCPUs (AMD EPYC)."]}